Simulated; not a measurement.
{"material": "amorphous Hf₆₂La₂₅Zr₁₃ oxynitride with 31% N", "nominal_atomic_percent": {"Hf": 23.63, "La": 9.53, "N": 19.18, "O": 42.7, "Zr": 4.96}, "how_its_cells_were_made": "The learned potential PET-MAD-S 1.6 cooled 6 melts of about 100 atoms (starting temperature 4400 to 4500 K) at 96 to 99 K/ps, with its pressure corrected to DFT's, to 45% of their starting temperature, and then to 300 K in a few ps. VASP, in r²SCAN+rVV10 without spin, then relaxed each glass's atoms and volume at 0 K. Springs kept the hot anions from pairing. So fast a quench leaves more disorder than a real glass has, and the composition may really crystallise or unmix.", "cells": 6, "density": {"method": "The volume that VASP's r²SCAN+rVV10 gave after the learned potential's quench.", "known_error": "It was 4% from the measured density (root mean square) in 45 oxide glasses and dense films.", "g_per_cm3": 8.18}, "thermal_conductivity": {"method": "Calculated by the harmonic theory of Allen and Feldman, in r²SCAN+rVV10 without spin, by our plane-wave PAW DFT code. That relaxed each cell's atoms again at its volume, to 0.003 eV/Å, and found its force constants by perturbation theory, at 500 eV and Γ. They were interpolated to 4×4×4 wavevectors, with the long-ranged forces of the Born charges. A mode's diffusivity sums its couplings to the others by the heat flux, and we gave that sum's delta function a Gaussian's standard deviation of 0.99 to 1 meV, which is four spacings of the lower half of the modes. The modes have Bose–Einstein statistics, and the structure is frozen at every temperature. Anharmonicity, the long free paths of sound waves, any electrons' heat and a film's interfaces are left out.", "known_error": "It usually reads low, and it failed its check on films. For about 55 bulk oxide glasses at room temperature, it gave a median 0.8 of the measured value, and 0.65 to 1.1 for eight in ten. About a quarter of those were measured as diffusivities, which we multiplied by our own heat capacities. For 19 oxide and nitride films the median was 0.8 too, but that range was 0.5 to 1.6, and it predicted the changes between one laboratory's films no better than assuming none. In–Zn and In–Ga–Zn oxides read 0.45 to 0.75, and no oxide of Hf or Zr could be checked. Other temperatures are nearly unchecked, and the cold values can be much lower still, as Si₃N₄'s was at 100 K.", "numerical_tests": "In tests on three to fourteen oxide cells each, other k-points, a higher cutoff or HSE06 moved the value at 300 K by under 2%. Twice the atoms moved Al₂O₃'s by 2%, and SiO₂'s by −1 ± 8%. VASP's force constants, with our own sum, agreed within 3% in two cells.", "cautions": ["Some of these results are doubtful; see the notes after them."], "at_300_k_w_per_m_k": 0.763, "its_standard_error_over_the_cells": 0.01, "by_cell_at_300_k_w_per_m_k": {"1": 0.77, "2": 0.741, "3": 0.783, "4": 0.788, "5": 0.773, "6": 0.725}, "thermal_diffusivity_at_300_k_mm2_per_s": 0.333, "by_temperature_w_per_m_k": {"100 K": 0.402, "150 K": 0.539, "200 K": 0.64, "250 K": 0.712, "300 K": 0.763, "400 K": 0.826, "500 K": 0.861, "600 K": 0.882}, "notes_on_the_results": {"cautions": ["In cells 1 and 5, some interpolated modes away from Γ are imaginary, and are left out."]}}, "minimum_thermal_conductivity": {"method": "Cahill and Pohl's formula, for comparison, with the speeds of sound from Voigt's averages of VASP's r²SCAN+rVV10 elastic constants. For those a learned potential proposed how the ions follow a strain.", "known_error": "For about 75 oxides and nitrides, the value at 300 K was a median 1.0 times the measured one, and 0.7 to 1.6 for eight in ten. Such cells' Young's moduli average about a fifth under the measured ones, so the speeds are probably a tenth low.", "longitudinal_and_transverse_speeds_km_per_s": [4.77, 2.42], "at_300_k_w_per_m_k": 0.83, "at_high_temperature_w_per_m_k": 0.92}, "thermodynamics": {"method": "Our harmonic sums over the same r²SCAN+rVV10 modes of our DFT code, at constant volume.", "known_error": "They weren't checked against measurements. They leave out anharmonicity, expansion, the glass transition and the configurational entropy.", "heat_capacity_j_per_g_k": {"100 K": 0.128, "150 K": 0.184, "200 K": 0.227, "250 K": 0.258, "300 K": 0.28, "400 K": 0.309, "500 K": 0.325, "600 K": 0.334}, "vibrational_entropy_at_300_k_j_per_k_and_mole_of_atoms": 22.1, "zero_point_energy_mev_per_atom": 63.0}, "vibrations": {"method": "Our sums over the same harmonic r²SCAN+rVV10 modes and Allen–Feldman diffusivities of our DFT code, with the cells pooled. A participation ratio is 1 where all atoms share a mode's energy equally.", "known_error": "They weren't checked against measurements. In four cells of various glasses, VASP's wavenumbers agreed within about 5 cm⁻¹ (root mean square). So small a cell describes the lowest band poorly, and overstates a localised mode's participation ratio.", "columns": ["per cent of the modes", "their mean diffusivity in mm²/s", "per cent of the conductivity at 300 K", "their mean participation ratio at Γ", "per cent of the infrared intensity at Γ, by the Born charges of every cell"], "by_wavenumber_per_cm": {"0 to 50": [2.2, 0.784, 6.7, 0.18, 0.2], "50 to 100": [9.9, 0.452, 17.1, 0.25, 1.0], "100 to 150": [11.9, 0.382, 17.0, 0.28, 2.2], "150 to 200": [9.8, 0.318, 11.4, 0.33, 4.0], "200 to 250": [8.4, 0.243, 7.1, 0.34, 6.4], "250 to 300": [6.8, 0.248, 5.6, 0.3, 10.8], "300 to 350": [6.5, 0.299, 6.2, 0.3, 15.9], "350 to 400": [6.6, 0.313, 6.1, 0.3, 13.4], "400 to 450": [6.3, 0.312, 5.4, 0.29, 11.2], "450 to 500": [6.7, 0.292, 5.0, 0.28, 11.0], "500 to 550": [6.3, 0.294, 4.3, 0.28, 7.8], "550 to 600": [5.2, 0.289, 3.2, 0.26, 6.7], "600 to 650": [3.6, 0.281, 1.9, 0.24, 3.9], "650 to 700": [3.1, 0.272, 1.5, 0.22, 1.7], "700 to 750": [2.9, 0.225, 1.0, 0.17, 1.5], "750 to 800": [2.2, 0.124, 0.4, 0.1, 1.2], "800 to 850": [1.2, 0.044, 0.1, 0.05, 0.9], "850 to 900": [0.2, 0.042, 0.0, 0.03, 0.1]}}, "dielectric_response": {"method": "Perturbation theory in r²SCAN+rVV10 by our DFT code, on a shifted 2×2×2 mesh, with the ions' part from the harmonic modes at Γ. One soft mode can dominate that part in a cell, so these are medians over every cell.", "known_error": "These weren't themselves checked against measurements. In 356 oxide cells both constants were a median 2% above those of a method in VASP, whose static constant erred by about 25% against measured oxides. That one was 1.6 to 1.8 times too high for five of nine films with much La or Zr, and only 0.4 to 0.6 of the four highest measured constants, those of Nb₂O₅, SrTa₂O₆, LaLuO₃ and a bismuth borate.", "electronic_dielectric_constant": 5.25, "static_dielectric_constant": 24.8, "mean_born_charges_e": {"Hf": 4.72, "La": 4.32, "N": -3.26, "O": -2.67, "Zr": 4.8}}, "run_times": ["r²SCAN+rVV10 relaxation, perturbation theory with a field and Allen–Feldman sums in our DFT code, 6 runs (97 to 102 atoms): 786 to 1,762 s each on 16 vCPUs (AMD EPYC)."]}